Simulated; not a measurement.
{"material": "amorphous SiO₂/largely crystalline HfO₂ with an oxide layer of 75% Mo and 25% P", "family": "dipole layers between amorphous silica and largely crystalline hafnia", "design": {"dopant": "Mo", "codopant": "P", "share": 25}, "added_cations_1e14_per_cm2": {"Mo": 5.44, "P": 1.81}, "method": "Learned potentials made this structure. NEP89 quenched the two films, and PET-MAD relaxed them, and then, with every mass set to 25 u, melted the middle of the stack at 5000 K, held it at 3200 K for 4.5 ps, cooled it to 1400 K in 9 ps and then to 100 K, and relaxed it. r²SCAN at 500 eV (PAW, Γ point, dipole correction) then relaxed it for up to 12 steps, towards 0.12 eV/Å. Atoms tagged 0 stayed where the potentials put them, and those tagged 2 moved as one body. The undoped stacks' and crystalline oxides' values were calculated beforehand in the DFT code, with the same PAW files. A threshold shift is the vacuum step of a blank, which is the same stack with a layer of HfO₂, less this stack's. In trials with P alone, no chain of bonds joined the silica to the hafnia in 3 of 16 cells. The shift of such a cell is that of two separate faces with the oxide between them, and not of a bonded gate stack.", "check_against_measurements": "This method missed its check: for six elements, differences between mean shifts were 0.32 V off, where 0.25 was allowed and predicting no change gives 0.44. That supports a large change's direction, and not its size. The other quantities are unchecked. No measured shift was compared for Mo. No measured shift was compared for P.", "limits": "There is no silicon channel, gate metal or fixed charge, and the layer was put at the interface by hand. The potentials have no explicit long-range electrostatics. PET-MAD's energies favour large dipoles more than r²SCAN's do, so it probably exaggerates differences between layers. The slab's free faces can set its gap. The melt's height is fixed by an assumed volume for each oxide, which the added thickness mostly repeats.", "note": "This is one small glass. Its step scatters from glass to glass by 0.6 to 1.2 V, depending on the layer, so only the mean of many is a prediction. A state's shares are as the DFT code divides it among the atoms, and another division would give other shares.", "zero_of_the_shifts": "The blank only adds HfO₂ to HfO₂, which should shift nothing, yet its vacuum step lies 0.26 ± 0.05 V from that of the stack with no layer, for an unknown cause. So the zero of these shifts is unsure by about that much, and those from the blank were mostly more negative than the measured ones. This layer's mean shift is negative from the blank and positive from the stack with no layer, so the calculation doesn't show which way it moves a threshold.", "r2SCAN": {"vacuum_step_hafnia_less_silica_eV": -1.138, "slab_gap_eV": 2.343, "highest_filled_state_shares": {"Si": 0.0, "O": 0.95, "Hf": 0.05, "Mo": 0.0, "P": 0.0}, "lowest_empty_state_shares": {"Si": 0.0, "O": 0.37, "Hf": 0.02, "Mo": 0.6, "P": 0.0}, "threshold_shift_V": -0.715, "largest_force_left_eV_per_angstrom": 0.058, "dopants": {"Mo": {"effective_coordination_number": 3.82, "oxygen_bond_angstrom": 1.778, "share_of_its_oxygens_on_Si": 0.08, "share_of_its_oxygens_on_Hf": 0.54}, "P": {"effective_coordination_number": 3.92, "oxygen_bond_angstrom": 1.542, "share_of_its_oxygens_on_Si": 0.0, "share_of_its_oxygens_on_Hf": 0.75}}, "Si_O_Si_bridges": 47, "oxygens_on_one_Si": 2, "O_O_bonds": 0}, "structure_from_the_learned_potentials": {"cell_angstrom": [10.5, 10.5, 31.0], "elements": "Si Si Si O O O O O Si O O O O O O O O O Si O Si O O O Si O O O O O Si O Si O O Si Si O Si Si Si O O O Si O O O Si O O Si O Si Si O O O O O O O O Si O O O Si Si O Si Si Hf O O Hf Hf O Hf O O O O O O Hf O Hf O Hf Hf O O Hf Hf O O O O Hf O O Hf O O O O Hf Hf Hf O Hf O O O O O Hf O O O O O Hf O Hf Hf O Hf O O O Hf O Hf O O O O O Hf O O O O Mo O O P Mo O Mo O O O O O O P O Mo O Mo Mo O O O O O O O O O O O", "tags": "1010001100100101101101001010101101011000111101100110110100011001010110001221222122211212222212121222111211211122111121211121212211112222212111211111111111111111111111111111111", "positions_angstrom": [[5.23, 9.347, 10.726], [5.356, 6.507, 5.994], [5.497, 1.619, 9.318], [4.18, 5.397, 5.833], [1.628, 4.806, 5.761], [1.114, 8.47, 7.928], [4.795, 2.461, 10.495], [4.912, 3.927, 12.598], [8.049, 5.33, 6.206], [6.78, 2.412, 8.659], [0.277, 1.73, 12.629], [6.089, 2.103, 6.142], [2.906, 4.525, 8.057], [3.049, 2.07, 12.53], [0.042, 10.028, 6.129], [8.856, 3.268, 11.766], [5.078, 6.53, 12.772], [6.75, 5.894, 5.4], [3.043, 5.576, 9.289], [7.069, 7.635, 15.267], [1.043, 8.726, 6.336], [5.596, 8.042, 9.848], [2.514, 9.02, 5.776], [9.442, 9.755, 8.462], [0.417, 1.83, 9.616], [4.476, 9.098, 7.68], [3.614, 9.209, 10.948], [7.927, 3.803, 6.714], [1.878, 10.191, 12.535], [8.487, 1.21, 6.911], [9.782, 4.279, 10.894], [1.737, 1.334, 10.428], [0.017, 8.71, 9.086], [0.034, 5.308, 11.932], [3.513, 2.834, 6.12], [1.735, 1.241, 12.078], [9.321, 1.71, 11.872], [0.571, 7.324, 5.675], [4.574, 1.642, 6.493], [4.758, 7.742, 8.514], [4.574, 2.425, 12.104], [9.606, 1.185, 10.356], [5.781, 0.16, 9.951], [5.602, 1.369, 12.756], [0.358, 5.767, 6.114], [0.322, 3.416, 9.962], [0.908, 9.232, 10.317], [5.62, 6.753, 7.576], [9.351, 6.058, 8.64], [1.689, 5.755, 10.13], [8.875, 5.039, 9.792], [4.083, 9.208, 6.099], [4.22, 5.312, 10.414], [1.48, 6.007, 11.722], [9.804, 0.37, 7.333], [9.692, 7.397, 9.474], [4.896, 7.964, 5.375], [0.142, 5.61, 7.735], [4.504, 1.344, 8.098], [8.168, 0.763, 12.467], [2.687, 5.287, 12.537], [0.369, 1.413, 8.038], [4.37, 0.25, 5.675], [4.238, 5.288, 12.054], [9.456, 5.36, 5.379], [1.698, 7.573, 12.077], [3.315, 7.041, 8.68], [2.054, 9.018, 11.443], [6.706, 0.197, 12.837], [8.207, 6.273, 7.526], [3.06, 4.377, 6.434], [7.349, 2.369, 7.122], [5.77, 7.902, 19.992], [9.837, 5.166, 25.569], [6.34, 7.972, 25.624], [7.99, 0.046, 21.386], [1.09, 9.124, 25.193], [9.839, 10.416, 25.57], [8.087, 3.873, 25.198], [0.55, 3.404, 20.584], [1.089, 7.654, 23.803], [1.087, 5.129, 23.611], [2.837, 5.166, 25.565], [6.236, 2.186, 18.75], [6.302, 1.016, 22.021], [2.839, 1.29, 24.095], [2.8, 3.817, 21.81], [8.091, 9.123, 25.198], [6.335, 2.723, 25.625], [6.338, 1.287, 24.1], [1.088, 3.874, 25.193], [8.086, 2.402, 23.811], [9.799, 0.933, 22.039], [2.839, 6.54, 24.095], [10.158, 1.988, 19.283], [4.597, 10.379, 23.612], [4.405, 6.387, 19.806], [2.839, 7.976, 25.62], [4.594, 5.13, 23.613], [4.589, 3.873, 25.195], [6.829, 10.089, 14.322], [2.821, 6.365, 21.939], [0.605, 10.051, 21.568], [8.089, 7.653, 23.809], [4.75, 6.231, 15.719], [1.469, 2.678, 18.374], [8.088, 5.126, 23.615], [2.623, 7.468, 19.375], [8.247, 7.147, 21.452], [7.764, 7.79, 17.432], [4.591, 7.654, 23.807], [9.836, 1.287, 24.098], [2.947, 0.978, 21.966], [6.22, 6.467, 21.728], [10.015, 6.373, 22.02], [6.791, 8.875, 21.562], [8.088, 10.377, 23.615], [2.527, 2.485, 20.345], [6.338, 5.164, 25.572], [9.417, 8.91, 21.677], [3.234, 6.369, 17.659], [3.878, 3.939, 19.556], [1.087, 10.379, 23.611], [4.687, 4.873, 17.945], [9.842, 7.975, 25.621], [4.641, 10.474, 21.522], [4.592, 9.124, 25.196], [1.086, 2.402, 23.804], [1.08, 5.159, 21.461], [1.285, 6.158, 19.764], [4.88, 0.279, 17.629], [6.004, 1.574, 15.746], [6.34, 6.537, 24.099], [4.589, 2.404, 23.806], [9.838, 6.538, 24.097], [6.339, 10.414, 25.574], [2.84, 10.416, 25.564], [8.748, 3.461, 15.481], [2.836, 2.726, 25.619], [3.943, 8.821, 20.54], [4.399, 5.068, 21.416], [6.501, 4.83, 19.011], [9.839, 2.725, 25.622], [8.48, 5.98, 16.922], [1.154, 0.939, 20.252], [1.954, 3.115, 16.597], [2.285, 7.644, 15.233], [4.195, 1.197, 19.827], [10.287, 9.655, 18.625], [8.069, 4.204, 16.82], [4.597, 9.136, 15.601], [6.009, 6.471, 14.444], [8.847, 3.341, 18.273], [6.033, 3.653, 21.397], [3.713, 3.594, 16.785], [8.304, 2.12, 20.418], [9.654, 8.565, 17.785], [0.238, 0.379, 17.851], [5.432, 0.935, 18.88], [2.743, 8.755, 17.723], [7.315, 3.695, 20.191], [1.013, 4.42, 16.053], [6.038, 10.416, 15.964], [3.485, 7.845, 16.369], [6.307, 4.157, 16.671], [6.161, 10.304, 19.715], [1.808, 1.819, 15.514], [7.39, 9.866, 16.978], [6.944, 5.101, 14.296], [7.824, 7.502, 19.527], [5.819, 7.734, 17.958], [0.836, 8.974, 19.613], [9.249, 10.396, 19.593], [6.144, 9.379, 12.06], [8.379, 4.938, 20.765]]}, "structure_after_r2SCAN": {"cell_angstrom": [10.5, 10.5, 31.0], "elements": "Si Si Si O O O O O Si O O O O O O O O O Si O Si O O O Si O O O O O Si O Si O O Si Si O Si Si Si O O O Si O O O Si O O Si O Si Si O O O O O O O O Si O O O Si Si O Si Si Hf O O Hf Hf O Hf O O O O O O Hf O Hf O Hf Hf O O Hf Hf O O O O Hf O O Hf O O O O Hf Hf Hf O Hf O O O O O Hf O O O O O Hf O Hf Hf O Hf O O O Hf O Hf O O O O O Hf O O O O Mo O O P Mo O Mo O O O O O O P O Mo O Mo Mo O O O O O O O O O O O", "tags": "1010001100100101101101001010101101011000111101100110110100011001010110001221222122211212222212121222111211211122111121211121212211112222212111211111111111111111111111111111111", "positions_angstrom": [[5.227, 9.345, 10.731], [5.356, 6.507, 5.994], [5.505, 1.597, 9.32], [4.18, 5.397, 5.833], [1.628, 4.806, 5.761], [1.114, 8.47, 7.928], [4.792, 2.391, 10.526], [4.854, 3.878, 12.601], [8.049, 5.33, 6.206], [6.78, 2.412, 8.659], [0.228, 1.688, 12.646], [6.089, 2.103, 6.142], [2.906, 4.525, 8.057], [3.008, 2.024, 12.542], [0.042, 10.028, 6.129], [8.815, 3.24, 11.771], [5.009, 6.46, 12.814], [6.75, 5.894, 5.4], [3.031, 5.575, 9.286], [6.848, 7.442, 15.449], [1.043, 8.726, 6.336], [5.578, 8.03, 9.861], [2.514, 9.02, 5.776], [9.442, 9.755, 8.462], [0.372, 1.804, 9.632], [4.476, 9.098, 7.68], [3.605, 9.229, 10.946], [7.927, 3.803, 6.714], [1.842, 10.152, 12.546], [8.487, 1.21, 6.911], [9.737, 4.256, 10.893], [1.686, 1.31, 10.451], [0.017, 8.71, 9.086], [-0.002, 5.29, 11.917], [3.513, 2.834, 6.12], [1.687, 1.202, 12.097], [9.263, 1.674, 11.905], [0.571, 7.324, 5.675], [4.574, 1.642, 6.493], [4.758, 7.742, 8.514], [4.54, 2.367, 12.132], [9.56, 1.156, 10.382], [5.806, 0.132, 9.928], [5.552, 1.338, 12.849], [0.358, 5.767, 6.114], [0.275, 3.389, 9.969], [0.9, 9.224, 10.32], [5.62, 6.753, 7.576], [9.351, 6.058, 8.64], [1.664, 5.741, 10.108], [8.856, 5.036, 9.786], [4.083, 9.208, 6.099], [4.196, 5.293, 10.418], [1.448, 5.981, 11.7], [9.804, 0.37, 7.333], [9.691, 7.396, 9.472], [4.896, 7.964, 5.375], [0.142, 5.61, 7.735], [4.504, 1.344, 8.098], [8.115, 0.741, 12.556], [2.631, 5.227, 12.514], [0.369, 1.413, 8.038], [4.37, 0.25, 5.675], [4.19, 5.237, 12.053], [9.456, 5.36, 5.379], [1.702, 7.542, 12.052], [3.315, 7.041, 8.68], [2.049, 9.001, 11.439], [6.652, 0.156, 12.94], [8.207, 6.273, 7.526], [3.06, 4.377, 6.434], [7.349, 2.369, 7.122], [5.435, 7.455, 20.143], [9.472, 4.685, 25.742], [5.976, 7.492, 25.797], [7.633, -0.396, 21.554], [0.726, 8.643, 25.366], [9.474, 9.935, 25.743], [7.723, 3.393, 25.371], [0.201, 3.037, 20.683], [0.724, 7.173, 23.976], [0.723, 4.649, 23.784], [2.473, 4.686, 25.738], [5.886, 1.778, 18.942], [5.935, 0.561, 22.191], [2.474, 0.81, 24.268], [2.446, 3.37, 21.952], [7.726, 8.642, 25.371], [5.971, 2.243, 25.798], [5.973, 0.806, 24.273], [0.724, 3.393, 25.366], [7.722, 1.922, 23.984], [9.431, 0.492, 22.215], [2.475, 6.06, 24.268], [9.784, 1.614, 19.437], [4.233, 9.899, 23.785], [4.039, 5.97, 19.938], [2.475, 7.496, 25.793], [4.23, 4.65, 23.786], [4.225, 3.393, 25.368], [6.682, 9.985, 14.414], [2.49, 5.902, 22.145], [0.257, 9.653, 21.731], [7.725, 7.172, 23.982], [4.46, 6.06, 15.72], [1.128, 2.245, 18.504], [7.723, 4.646, 23.788], [2.29, 7.129, 19.438], [7.902, 6.71, 21.62], [7.462, 7.414, 17.606], [4.227, 7.174, 23.98], [9.472, 0.807, 24.27], [2.568, 0.495, 22.118], [5.851, 6.015, 21.885], [9.656, 5.913, 22.182], [6.431, 8.427, 21.718], [7.724, 9.897, 23.788], [2.178, 2.066, 20.479], [5.974, 4.683, 25.745], [9.08, 8.468, 21.824], [2.948, 6.1, 17.733], [3.514, 3.524, 19.69], [0.723, 9.899, 23.784], [4.306, 4.528, 18.127], [9.477, 7.495, 25.794], [4.28, 10.025, 21.684], [4.228, 8.643, 25.368], [0.722, 1.922, 23.977], [0.745, 4.756, 21.615], [1.01, 5.802, 19.942], [4.619, -0.12, 17.752], [5.829, 1.284, 16.042], [5.976, 6.057, 24.272], [4.225, 1.924, 23.978], [9.474, 6.058, 24.27], [5.975, 9.933, 25.747], [2.476, 9.936, 25.736], [8.277, 3.058, 15.653], [2.472, 2.246, 25.792], [3.593, 8.388, 20.658], [4.048, 4.645, 21.575], [6.125, 4.419, 19.175], [9.475, 2.245, 25.795], [8.098, 5.587, 17.076], [0.759, 0.568, 20.42], [1.56, 2.74, 16.735], [2.027, 7.457, 15.315], [3.834, 0.748, 19.965], [9.95, 9.28, 18.784], [7.628, 3.826, 16.989], [4.385, 8.871, 15.689], [5.792, 6.32, 14.552], [8.42, 2.946, 18.433], [5.654, 3.208, 21.542], [3.267, 3.376, 16.893], [7.958, 1.695, 20.592], [9.353, 8.166, 17.948], [-0.146, 0.01, 18.0], [5.095, 0.513, 19.039], [2.45, 8.49, 17.814], [6.943, 3.262, 20.342], [0.484, 3.96, 16.247], [5.861, 10.115, 16.09], [3.223, 7.618, 16.462], [5.863, 3.859, 16.802], [5.818, 9.885, 19.881], [1.508, 1.476, 15.604], [7.14, 9.535, 17.162], [6.675, 4.91, 14.48], [7.489, 7.074, 19.69], [5.508, 7.36, 18.104], [0.53, 8.61, 19.741], [8.905, 9.972, 19.762], [6.11, 9.382, 12.08], [8.004, 4.506, 20.918]]}, "run_times": ["melt and quench of 2 cells with the learned potential PET-MAD, 64 runs (175 atoms): 2,249 to 5,786 s each on 4 vCPUs (AMD EPYC, Intel Xeon).", "r²SCAN relaxation, 127 runs (175 atoms): 171 to 1,363 s each on 16 vCPUs (AMD EPYC, Intel Xeon).", "HSE06 single point, 3 runs (175 atoms): 626 to 751 s each on 16 vCPUs (AMD EPYC).", "r²SCAN relaxation (175 atoms): 1,046 s on 16 vCPUs (Intel Xeon)."]}